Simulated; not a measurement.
{"formula": "PdZrSe2", "space_group": "P2_1/c", "property": "orbital make-up of the electronic states", "method": {"name": "r²SCAN+rVV10, with Löwdin's projections of the states", "program": "our DFT code", "known_error": "In our tests on 61 crystals, our DFT code and VASP agreed within 0.05 eV on a centre and 1 point on a share nine times in ten, but another choice of orbitals often changes a share by 10 to 60% of itself, and typically moves a centre by 0.1 eV, or by 0.3 for an early metal's d and 0.7 for a metal's p."}, "notes": ["Our DFT code projects the states on free atoms' orbitals, made orthogonal by Löwdin's method, and our own script averages over energy, so counts and shares are approximate.", "A shell's centre is the mean energy of the middle 80% of its filled states, over all its element's atoms, and its marks are the means around their 10% and 90% points. Its count includes its share of the bonds, so a formally empty shell has one too.", "Energies are from the valence-band top, and states are counted down to −12 eV, or −17 for Zr 4d and Se 4p. A shell may have gaps between its marks, so its centre is a mean and needn't be a level. Weight in a distant band can pull a mark far out, and the centre too.", "The shares of the highest filled and the lowest empty state are means over any states that are degenerate with them. Those within 0.3 eV can differ, since a flatter band nearby can outweigh that state.", "The rest of the states lies in shells that aren't named, such as most elements' outer s, or in no orbital, as between the atoms. Most metals' empty p shells aren't projected on, so their neighbours' counts and shares take in part of that weight.", "These states are calculated without spin–orbit coupling, which would split Se 4p."], "caution": "The crystal's structure or ground state is in some doubt; see the notes after the results.", "values": {"filled_shells": {"Pd 4d": {"electrons_per_atom": 9.1, "centre_eV": -3.26, "lower_mark_eV": -4.9, "upper_mark_eV": -1.2}, "Zr 4d": {"electrons_per_atom": 2.8, "centre_eV": -3.19, "lower_mark_eV": null, "upper_mark_eV": -1.0}, "Se 4p": {"electrons_per_atom": 4.5, "centre_eV": -3.21, "lower_mark_eV": -5.2, "upper_mark_eV": -1.0}}, "shares_within_0.3_eV_of_the_valence_band_top_percent": {"Se 4p": 54, "Pd 4d": 31, "Zr 4d": 11, "the rest": 5}, "shares_within_0.3_eV_of_the_conduction_band_bottom_percent": {"Zr 4d": 73, "Pd 4d": 16, "Se 4p": 8, "the rest": 4}, "shares_of_the_highest_filled_state_percent": {"Se 4p": 56, "Pd 4d": 29, "Zr 4d": 10, "the rest": 4}, "shares_of_the_lowest_empty_state_percent": {"Zr 4d": 76, "Pd 4d": 16, "Se 4p": 4, "the rest": 3}}, "structure": {"cell": {"a": 7.5, "b": 6.775, "c": 8.364, "beta": 118.32}, "sites": [["Pd", "4e", 0.114, 0.1626, 0.06], ["Zr", "4e", 0.0523, 0.5477, 0.8183], ["Se", "4e", 0.2247, 0.7084, 0.1681], ["Se", "4e", 0.3184, 0.2433, 0.3933]], "relaxed_in": "r²SCAN+rVV10", "starting_structure": "a calculated one from the Alexandria database"}, "ground_state": {"method": "r²SCAN+rVV10", "program": "our DFT code", "energy_above_hull_meV_per_atom": 139, "magnetic_order": "none"}, "notes_on_the_results": {"notes": ["Part of Zr 4d lies far down, among the s bands, which pull its lower mark down to −8.0 eV, so that isn't given as a value.", "The remaining notes are on the crystal's structure and ground state.", "In r²SCAN+rVV10, a gap as narrow as this crystal's is often half the real one, or less."]}, "run_times": {"this_property": ["Our DFT code, r²SCAN+rVV10 single point with density of states (16 atoms, 100 k-points, 8×8×8 k-mesh for the density of states): 89 s on 16 vCPUs (AMD EPYC)."]}}